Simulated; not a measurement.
{"formula": "Ba3BiFe2O9", "space_group": "P-3m1", "property": "magnetic ground state among collinear orders", "method": {"name": "r²SCAN+U (U = 2.5 eV on Fe)", "program": "dft", "known_error": "On oxides and halides with a U in our tests, it told rightly whether a magnet has a net moment or is an antiferromagnet in 158 of 184, missed measured ordered moments by 0.3 μB on average, and gave an order to 10 of 11 that really have none. Its competing phases and elements may have used any of our builds. Put on one zero, their energies agreed within 0.13 meV per atom in nine of ten, but about one magnetic run in fifty ended in another state."}, "notes": ["The moments are spins alone, and a site's is that within a sphere whose radius is about 0.4 of its atom's shortest bond.", "A label such as O1 counts that element's sites, in the structure's order.", "The values with spin–orbit coupling rest on a further run, with no atom moved and the spins started along c. All the others leave it out."], "caution": "Some of these results are doubtful; see the notes after them.", "values": {"magnetic_order": "antiferromagnetic", "kind_of_order_is_decided_in_this_method": true, "net_moment_μB_per_formula_unit": 0.0, "site_moments_μB": {"Fe": [3.77, -3.77], "O1": [0.07, -0.07], "O2": [0.04, -0.04]}, "with_spin_orbit": {"sizes_of_spin_moments_μB": {"Fe": 3.77}}, "without_it_on_the_same_k_points": {"sizes_of_spin_moments_μB": {"Fe": 3.77}}, "list_of_orders": [{"order": "the ground state's order (spins opposed in none of the Fe–Fe pairs at 3.98 Å and all at 5.91 Å)", "energy_meV_per_magnetic_atom": -23}, {"order": "parallel spins", "energy_meV_per_magnetic_atom": 0}, {"order": "spins opposed in 1/3 of the Fe–Fe pairs at 3.98 Å and 2/3 at 5.91 Å", "energy_meV_per_magnetic_atom": 4.1}, {"order": "spins opposed in 1/3 of the Fe–Fe pairs at 3.98 Å and 1/3 at 5.91 Å", "energy_meV_per_magnetic_atom": 10.2}, {"order": "spins opposed in all of the Fe–Fe pairs at 3.98 Å and all at 5.91 Å", "energy_meV_per_magnetic_atom": 123}]}, "structure": {"cell": {"a": 5.756, "c": 7.078}, "sites": [["Ba", "1a", 0, 0, 0], ["Ba", "2d", "1/3", "2/3", 0.3257], ["Bi", "1b", 0, 0, 0.5], ["Fe", "2d", "1/3", "2/3", 0.8442], ["O", "3e", 0.5, 0, 0], ["O", "6i", 0.1717, 0.8283, 0.6737]], "relaxed_in": "r²SCAN+U (U = 2.5 eV on Fe)", "starting_structure": "a calculated one from the Alexandria database"}, "ground_state": {"method": "r²SCAN+U", "program": "dft", "energy_above_hull_meV_per_atom": 28}, "notes_on_the_results": {"notes": ["By their coarse meshes of k-points, the list's energies can be several meV off.", "Spins are parallel out to 5.76 Å, and opposed in all of the Fe–Fe pairs at 5.90 Å and in none at 7.00 Å. The spins form (001) layers 2.2 to 4.9 Å apart, two up and two down. The pairs that O bridges at over 140° are Fe–O–Fe at 3.99 Å (180°), all parallel.", "This is the lowest state found from nine collinear starts. The list's distances and energies, per Fe, are from rougher runs with fewer k-points, on the structure relaxed from parallel spins. With the two compared states relaxed and with the full k-points, this state lies 33 meV per Fe below parallel spins. The list leaves out further states, from +40 up.", "The Fe ions lie on a symmetry axis and, by a rough count from the net moment, may have their d level partly filled, and no run started from a Jahn–Teller distortion that alternates from ion to ion. So r²SCAN+U could have missed a gap that needs such a distortion, or an order of the orbitals or charges.", "The electrons with a U may settle in several states, and this is the lowest that a search found in this cell.", "The ground state's Fermi level lies about 0.5 eV below a gap of about 0.6 eV, with 2 holes between them for every 30 atoms.", "The crystal comes out as a metal with its U, which suits insulators: a U favours moments, and an order of charges or orbitals that would open a gap can be missed."]}}